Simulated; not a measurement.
{"formula": "CaLaAuTe3", "space_group": "Cmcm", "property": "band gap under pressure", "method": {"name": "r²SCAN+rVV10, from cells of slightly less and more volume with the shape and atoms relaxed, at 0 K", "program": "dft", "known_error": "In our tests of r²SCAN on nine mostly stiff crystals without moments, the gap's dE/d ln V was on average 1.0 eV from the measured one and its dE/dP 7 meV per GPa, though a soft crystal's error per GPa can be many times that."}, "notes": ["The slopes leave out spin–orbit coupling, which can change them.", "The remaining notes are on the crystal's structure and ground state.", "Without spin–orbit coupling, a narrow gap in r²SCAN+rVV10 of a compound of Sb, Te, Hg or Tl can be too wide as well as too narrow.", "With spin–orbit coupling a gap in r²SCAN+rVV10 is usually too narrow, so it needn't be nearer the real one than the gap without."], "caution": "Some of these results are doubtful; see the notes after them.", "structure": {"cell": {"a": 4.347, "b": 14.545, "c": 11.681}, "sites": [["Ca", "4c", 0, 0.234, 0.25], ["La", "4a", 0, 0, 0], ["Au", "4c", 0, 0.5282, 0.25], ["Te", "4c", 0, 0.9031, 0.25], ["Te", "8f", 0, 0.348, 0.571]], "relaxed_in": "r²SCAN+rVV10", "starting_structure": "a calculated one from the Alexandria database"}, "values": {"gap_slope_with_pressure_meV_per_GPa": -29.7, "gap_slope_with_log_volume_eV": 1.25, "least_direct_gap_slope_with_log_volume_eV": 0.45, "hydrostatic_bulk_modulus_GPa": 41.9}, "ground_state": {"method": "r²SCAN+rVV10", "program": "dft", "energy_above_hull_meV_per_atom": 86, "band_gap_eV": 1.02, "band_gap_with_spin_orbit_eV": 0.86, "magnetic_order": "none"}, "notes_on_the_results": {"notes": ["With 2% less and more volume (steps of 0.02 in ln V), and the shape and atoms relaxed, the pressure changes by +0.88 and −0.80 GPa, which is a bulk modulus of 41.9 GPa. Each 1% of volume changes a by 0.30%, b by 0.31% and c by 0.39%.", "The r²SCAN+rVV10 gap changes by −26 meV when squeezed and by +24 meV when stretched, so dE/d ln V is 1.25 eV and dE/dP is −29.7 meV per GPa.", "The least direct gap changes by −10 meV when squeezed and by +8 meV when stretched, so its dE/d ln V is 0.45 eV and its dE/dP is −10.8 meV per GPa.", "A slope of under 1 eV in the volume is within the method's error, so even its sign is unsure."]}, "run_times": {"this_property": ["r²SCAN+rVV10 relaxation in a fixed cell, 6 runs (12 atoms, 120 k-points): from 9 s (1 step) to 21 s (4 steps) on 16 vCPUs (AMD EPYC), summing to 1.7 min.", "r²SCAN+rVV10 single point with band energies, 3 runs (12 atoms, 24 k-points, bands at 56 k-points): 14 to 16 s each on 16 vCPUs (AMD EPYC), summing to 46 s.", "Together these used 39 vCPU-minutes."]}}